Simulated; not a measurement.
{"formula": "Sc3(SeO3)4F", "space_group": "P6_3", "property": "relaxed structure and formation energy", "method": {"name": "r²SCAN", "program": "dft", "known_error": "On oxides and halides in our tests, it missed measured formation enthalpies by 0.07 eV per atom and volumes by 1% on average. Its competing phases and elements may have used any of our builds. Put on one zero, their energies agreed within 0.13 meV per atom in nine of ten, but about one magnetic run in fifty ended in another state."}, "notes": ["A learned potential took the relaxation's first steps, and DFT finished it. No distortion of lower symmetry was looked for, except any that an order of spins or orbitals brings, so the crystal may be unstable against one.", "The hull is built from a list of measured and predicted phases of these elements, in the same method. Most of those were relaxed by a learned potential and then loosely by DFT, which in a few left the potential's cell as it was.", "In our tests the cohesive energies of 22 transition metals missed by 0.4 eV per atom on average, and a compound carries its elements' errors in proportion.", "A label such as Se1 counts that element's sites, in the structure's order.", "The formation energy is relative to hcp Sc (ferromagnetic in r²SCAN, unlike the real metal; the moments lower that metal by about 40 meV per Sc atom), trigonal Se, O₂ molecules and F₂ molecules.", "Our list of phases has no other structure of this formula, so none was compared.", "The gap in r²SCAN is typically 20 to 30% too narrow, by our tests."], "structure": {"cell": {"a": 9.66, "c": 6.783}, "sites": [["Sc", "6c", 0.0685, 0.5287, 0], ["Se", "2b", "1/3", "2/3", 0.599], ["Se", "6c", 0.1402, 0.3003, 0.2828], ["O", "6c", 0.0767, 0.719, 0.4577], ["O", "6c", 0.0984, 0.4551, 0.2926], ["O", "6c", 0.1107, 0.7553, 0.0685], ["O", "6c", 0.1544, 0.5378, 0.7103], ["F", "2b", "1/3", "2/3", 0.0327]], "relaxed_in": "r²SCAN", "before_relaxation": {"source": "a guess, made by putting other elements into another crystal's structure, and relaxing or resizing it with learned potentials", "space_group": "P6_3", "cell": {"a": 9.659, "c": 6.79}, "sites": [["Sc", "6c", 0.0693, 0.5286, 0], ["Se", "2b", "1/3", "2/3", 0.5961], ["Se", "6c", 0.1393, 0.2991, 0.2822], ["O", "6c", 0.0775, 0.719, 0.4565], ["O", "6c", 0.0954, 0.4525, 0.2924], ["O", "6c", 0.1139, 0.757, 0.067], ["O", "6c", 0.1547, 0.5368, 0.708], ["F", "2b", "1/3", "2/3", 0.035]]}}, "values": {"formation_energy_eV_per_atom": -2.096, "energy_above_hull_meV_per_atom": 1, "cohesive_energy_eV_per_atom": 4.95, "band_gap_eV": 4.62, "gap_is_direct": false, "least_direct_gap_eV": 4.66, "density_g_per_cm3": 4.01, "volume_Å3_per_atom": 13.7, "magnetic_order": "none", "dimensions_of_bonding": 3, "is_polar": true, "nearest_neighbours_Å": {"Se–O": 1.68, "Sc–O": 2.07, "Sc–F": 2.23}, "neighbours": {"Sc": "6 O at 2.07 to 2.39 Å and 1 F at 2.23 Å [1 more O at 2.96 Å]", "Se1 and Se2": "3 O at 1.68 to 1.73 Å [SeO₃ trigonal pyramid]", "O1 and O3": "1 Se at 1.68 to 1.70 Å and 1 Sc at 2.07 to 2.10 Å (Se–O–Sc 132 to 143°)", "O2": "1 Se at 1.73 Å and 2 Sc at 2.18 and 2.20 Å", "O4": "1 Se at 1.72 Å and 2 Sc at 2.12 and 2.39 Å", "F": "3 Sc at 2.23 Å"}, "shortest_distances_of_other_pairs_Å": {"Sc–Sc": 3.58}, "lowest_mixture_of_other_formulas": [{"formula": "Sc2(SeO3)3", "space_group": "P6_3/m", "share_of_atoms": 0.7, "formation_energy_eV_per_atom": -1.937, "structure_is_from": "the Materials Project"}, {"formula": "Sc(SeO3)F", "space_group": "P-1", "share_of_atoms": 0.3, "formation_energy_eV_per_atom": -2.469, "structure_is_from": "the Materials Project"}], "energy_above_that_mixture_meV_per_atom": 1}, "notes_on_the_results": {"notes": ["Through its 6 O and 1 F, Sc shares edges with 2 Sc, and corners with 2 Sc and 6 Se. Through its 3 O, Se1 shares corners with 6 Sc. Through its 3 O, Se2 shares corners with 4 Sc.", "The relaxed crystal is itself among the listed phases, one built by analogy with a form of Lu₃Se₄O₁₂F.", "No moments survive from a start with parallel spins.", "The band gap is indirect, from Γ to M. The least direct gap lies at a point near k = (0.2, 0.13, 0). Here k is in the reciprocal axes of the conventional cell."]}, "run_times": {"relaxation_and_ground_state": ["The learned potential PET-MAD, first guess at the structure, which DFT may not use (40 atoms): 16 s on 4 vCPUs (AMD EPYC).", "r²SCAN single point, 2 runs (40 atoms): 19 s (96 k-points) and 20 s (36 k-points, spin-polarised) on 16 vCPUs (AMD EPYC).", "r²SCAN relaxation (40 atoms, 36 k-points, 6 steps): 21 s on 16 vCPUs (AMD EPYC).", "r²SCAN single point with band energies, 2 runs (40 atoms, 36 k-points): 32 s (bands at 48 k-points) and 35 s (bands at 38 k-points) on 16 vCPUs (AMD EPYC).", "Together these used 35 vCPU-minutes."]}}